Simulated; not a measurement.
{"formula": "CaLaAgTe2Se", "space_group": "Cmcm", "property": "phonon spectrum", "method": {"name": "harmonic phonons by finite displacements in r²SCAN+rVV10", "program": "The DFT code for the forces and phonopy 4.13 for the interpolation, with our own scripts for the force constants and sums", "known_error": "In our tests of r²SCAN on insulators without moments, the highest optical frequency at Γ, without any longitudinal shift, was typically 1.3% from the measured one (91 crystals) and the entropy at 298 K 1.2% (62), with nine in ten within about 6 and 4%, but one soft polar mode was 30% too low."}, "notes": ["The force constants are from frozen waves at 6 distinct wavevectors, on a superlattice that is at least 8 Å across.", "The LO–TO splitting is from Born charges and ε∞ found by perturbation theory with r²SCAN.", "The optical frequencies at Γ are without the shift of the longitudinal modes.", "The sums over the modes are given whether or not the crystal survives to each temperature, and leave out anharmonicity and thermal expansion.", "An instability between the calculated wavevectors could be missed, as could a weak one to a uniform strain.", "The Debye temperature is that of a Debye spectrum with the same mean frequency, and can lie far from the usual one, which rests on the sound waves.", "The dispersion's lines are in the reciprocal axes of the conventional cell, and run from Γ up to the wave that doubles the primitive cell. A point with * is interpolated, which is least sure for the lowest branches, and can make a real mode imaginary. At ζ = 0 the longitudinal modes have their shift for that direction. On a superlattice under 10 Å across, a low mode with * can be off by half or more, as one was in our test of HfVGe.", "Wavevectors q are in the reciprocal axes of the conventional cell. After ≡ comes the shortest equivalent one.", "The values leave out spin–orbit coupling.", "The remaining notes are on the crystal's structure and ground state.", "r²SCAN+rVV10 puts Cu's and Ag's filled d levels too high, so such a compound's gap is typically 0.6 to 1.1 eV too narrow, and can close.", "With spin–orbit coupling a gap in r²SCAN+rVV10 is usually too narrow, so it needn't be nearer the real one than the gap without."], "caution": "Some of these results are doubtful; see the notes after them.", "structure": {"cell": {"a": 4.375, "b": 14.317, "c": 11.137}, "sites": [["Ag", "4c", 0, 0.4805, 0.25], ["Ca", "4c", 0, 0.7383, 0.25], ["La", "4a", 0, 0, 0], ["Te", "8f", 0, 0.3463, 0.0699], ["Se", "4c", 0, 0.0917, 0.25]], "relaxed_in": "r²SCAN+rVV10", "starting_structure": "a calculated one from the Open Quantum Materials Database"}, "values": {"has_imaginary_modes": null, "highest_frequency_cm-1": 195, "optical_frequencies_at_gamma_cm-1": [41, 44, 53, 58, 60, 60, 68, 72, 79, 83, 91, 92, 103, 104, 104, 111, 112, 116, 116, 122, 122, 129, 133, 142, 143, 144, 144, 146, 146, 151, 152, 152, 163], "highest_longitudinal_frequency_at_gamma_cm-1": 195, "frequencies_at_zone_boundary_cm-1": {"q = (1, 0, 0) ≡ (0, 1, 0)": [4, 38, 41, 49, 50, 50, 52, 53, 57, 63, 69, 77, 81, 86, 92, 105, 106, 107, 108, 112, 114, 116, 119, 126, 130, 130, 131, 136, 142, 144, 146, 147, 155, 165, 181, 181], "q = (0, 0, 1/2)": [23, 23, 27, 27, 44, 44, 59, 59, 67, 67, 84, 84, 87, 87, 91, 91, 107, 107, 111, 111, 120, 120, 123, 123, 136, 136, 144, 144, 145, 145, 147, 147, 155, 155, 169, 169], "q = (1, 0, 1/2) ≡ (0, 1, 1/2)": [35, 35, 43, 43, 52, 52, 52, 52, 58, 58, 83, 83, 84, 84, 90, 90, 108, 108, 109, 109, 117, 117, 120, 120, 126, 126, 135, 135, 143, 143, 146, 146, 162, 162, 181, 181], "q = (1/2, 1/2, 0)": [49, 50, 54, 55, 56, 57, 65, 66, 67, 72, 73, 77, 81, 92, 95, 103, 106, 108, 110, 117, 118, 123, 125, 130, 134, 134, 136, 139, 142, 142, 150, 155, 157, 158, 162, 176], "q = (1/2, 1/2, 1/2)": [50, 50, 53, 53, 59, 59, 64, 64, 74, 74, 78, 78, 82, 82, 97, 97, 106, 106, 113, 113, 123, 123, 129, 129, 133, 133, 138, 138, 143, 143, 152, 152, 158, 158, 170, 170]}, "dispersion_cm-1": {"(ζ, 0, 0)": {"ζ = 0": [0, 0, 0, 41, 44, 53, 58, 60, 61, 68, 72, 79, 83, 91, 92, 103, 104, 105, 111, 112, 116, 116, 122, 128, 129, 133, 142, 143, 144, 146, 146, 151, 152, 152, 163, 195], "ζ = 1/2*": [49, 51, 53, 54, 56, 57, 65, 66, 67, 69, 77, 78, 79, 92, 95, 104, 107, 107, 110, 115, 119, 122, 126, 129, 133, 135, 136, 138, 138, 147, 150, 155, 157, 158, 162, 176], "ζ = 1": [4, 38, 41, 49, 50, 50, 52, 53, 57, 63, 69, 77, 81, 86, 92, 105, 106, 107, 108, 112, 114, 116, 119, 126, 130, 130, 131, 136, 142, 144, 146, 147, 155, 165, 181, 181]}, "(0, ζ, 0)": {"ζ = 0": [0, 0, 0, 41, 44, 53, 58, 60, 60, 69, 72, 79, 83, 91, 92, 104, 104, 105, 111, 112, 116, 116, 122, 124, 129, 133, 143, 144, 144, 146, 146, 151, 152, 152, 163, 191], "ζ = 1/2*": [14, 24, 37, 39, 47, 52, 52, 57, 58, 67, 70, 76, 82, 89, 93, 99, 105, 112, 112, 113, 114, 114, 120, 126, 129, 131, 133, 141, 144, 145, 146, 146, 154, 160, 172, 188], "ζ = 1": [4, 38, 41, 49, 50, 50, 52, 53, 57, 63, 69, 77, 81, 86, 92, 105, 106, 107, 108, 112, 114, 116, 119, 126, 130, 130, 131, 136, 142, 144, 146, 147, 155, 165, 181, 181]}, "(0, 0, ζ)": {"ζ = 0": [0, 0, 0, 42, 44, 53, 58, 60, 60, 68, 72, 79, 83, 91, 100, 103, 104, 104, 112, 116, 116, 122, 122, 125, 129, 142, 143, 144, 144, 144, 146, 151, 152, 152, 163, 177], "ζ = 1/4*": [11, 14, 24, 37, 38, 54, 56, 60, 63, 69, 75, 82, 84, 90, 97, 97, 105, 106, 110, 115, 118, 122, 123, 124, 132, 139, 144, 144, 144, 145, 146, 148, 152, 159, 162, 175], "ζ = 1/2": [23, 23, 27, 27, 44, 44, 59, 59, 67, 67, 84, 84, 87, 87, 91, 91, 107, 107, 111, 111, 120, 120, 123, 123, 136, 136, 144, 144, 145, 145, 147, 147, 155, 155, 169, 169]}}, "density_of_states": {"bin_width_cm-1": 10, "percent_of_modes": [0, 0, 1, 2, 5, 11, 8, 6, 6, 6, 6, 9, 8, 10, 10, 7, 3, 2, 1, 0]}, "mean_frequency_cm-1": 105, "mean_frequency_by_element_cm-1": {"Ag": 86, "Ca": 116, "La": 105, "Te": 97, "Se": 127}, "debye_temperature_of_the_mean_frequency_K": 201, "widest_gap_cm-1": 0, "zero_point_energy_meV_per_atom": 19.5, "vibrational_free_energy_meV_per_atom": {"50 K": 18, "100 K": 11, "200 K": -18, "298 K": -58, "600 K": -228, "1000 K": -512}, "vibrational_entropy_J_per_K_mol_atoms": {"50 K": 7.6, "100 K": 19.4, "200 K": 34.9, "298 K": 44.5, "600 K": 61.7, "1000 K": 74.4}, "isochoric_heat_capacity_J_per_K_mol_atoms": {"50 K": 12.8, "100 K": 20.4, "200 K": 23.7, "298 K": 24.3, "600 K": 24.8, "1000 K": 24.9}, "isochoric_specific_heat_at_298_K_J_per_g_K": 0.235, "mean_on_site_force_constant_N_per_m": {"Ag": 57, "Ca": 35, "La": 103, "Te": 80, "Se": 81}, "rms_displacement_along_one_axis_at_298_K_Å": null, "rms_displacement_along_one_axis_at_0_K_Å": null, "rms_displacement_by_axis_at_298_K_Å": null}, "ground_state": {"method": "r²SCAN+rVV10", "program": "dft", "energy_above_hull_meV_per_atom": 99, "magnetic_order": "none"}, "notes_on_the_results": {"notes": ["The mode of 4 cm⁻¹ at the zone-boundary point q = (1, 0, 0) ≡ (0, 1, 0) is within the calculation's noise of zero, and so might be imaginary.", "The zone's boundary is listed only where a wave doubles the cell. The softest mode there has 53% of its kinetic energy on Te, 23% on La and 15% on Ca, and moves the atoms mostly along c. Ca moves furthest.", "The spectrum has no gap wider than 6 cm⁻¹.", "A mode at Γ or on the zone's boundary is too soft, beside the calculation's noise, to be sure of its frequency or that it's real, so the displacements are unsettled and may be far off, and the sums at 50 to 200 K are less sure than the rest."]}, "run_times": {"this_property": ["r²SCAN+rVV10 single point (12 atoms, 96 k-points): 46 s on 4 vCPUs (Intel Xeon).", "r²SCAN+rVV10 single point, 55 runs: from 23 s to 1.8 min (both of those: 24 atoms, 48 k-points) on 16 vCPUs, summing to 55 min.", "r²SCAN DFPT permittivity and Born charges with their ground state (12 atoms, 80 k-points, further k-points of its own for the field's response): 37 s on 16 vCPUs (AMD EPYC).", "phonopy, phonon spectrum and thermal properties from given force constants (12 atoms): 2 s on 4 vCPUs (AMD EPYC).", "phonopy, phonon density of states from given force constants (12 atoms): 2 s on 4 vCPUs (AMD EPYC).", "phonopy, phonon dispersion from given force constants (12 atoms): 1 s on 4 vCPUs (AMD EPYC).", "Together these used 15 vCPU-hours."]}}